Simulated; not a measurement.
{"formula": "RbNaPdSb2", "space_group": "Cmcm", "property": "electric field gradients and quadrupole couplings", "method": {"name": "r²SCAN+rVV10", "program": "our DFT code", "known_error": "In our tests on 74 crystals, 83 quadrupole couplings of various elements lay typically 10% from the measured ones, and within 25% four times in five, though small ones can be far off."}, "notes": ["The gradients are for atoms at rest. Vzz is the tensor's principal value of largest size. A coupling is the size of eQVzz/h, for the isotope's tabulated quadrupole moment Q (Stone, IAEA, INDC(NDS)-0833, 2021).", "Spin–orbit coupling is left out, which can move the gradients at and beside Sb. In our tests it moved some heavy elements' by next to nothing, and Bi's in Bi₂Se₃ by over half.", "The gradient at Pd is what is left of large parts that cancel. In our repeats of gradients over 0.3 × 10²¹ V/m² that passed our other checks, our DFT code's and VASP's sizes differed by over a quarter at 3 of 36 sites of Pd and 12 of 55 of Pt."], "caution": "Some of these results are doubtful; see the notes after them.", "values": {"sites": {"Rb": {"Vzz_1e21_V_per_m2": 4.02, "asymmetry": 0.7, "isotope": "87Rb", "quadrupole_coupling_size_MHz": 13.0, "highest_NQR_line_MHz": 7.0}, "Na": {"Vzz_1e21_V_per_m2": 0.58, "asymmetry": 0.38, "isotope": "23Na", "quadrupole_coupling_size_MHz": 1.45, "highest_NQR_line_MHz": 0.743}, "Pd": {"Vzz_1e21_V_per_m2": -4.39, "asymmetry": 0.64, "isotope": "105Pd", "quadrupole_coupling_size_MHz": 70.1, "highest_NQR_line_MHz": 19.7}, "Sb": {"Vzz_1e21_V_per_m2": 27.9, "asymmetry": 0.07, "Vzz_axis": "along a (towards a neighbouring Sb)", "isotope": "121Sb", "quadrupole_coupling_size_MHz": 366, "highest_NQR_line_MHz": 110}}}, "structure": {"cell": {"a": 6.128, "b": 17.194, "c": 5.725}, "sites": [["Rb", "4c", 0, 0.2015, 0.25], ["Na", "4c", 0, 0.5648, 0.25], ["Pd", "4a", 0, 0, 0], ["Sb", "8g", 0.2604, 0.903, 0.25]], "relaxed_in": "r²SCAN+rVV10", "starting_structure": "a calculated one, made by putting other elements into a structure from the Materials Project or the Crystallography Open Database and relaxing it with the learned potential PET-OMat"}, "ground_state": {"method": "r²SCAN+rVV10", "program": "our DFT code", "energy_above_hull_meV_per_atom": 48, "magnetic_order": "none"}, "notes_on_the_results": {"notes": ["Among the atoms of Sb, Vzz lies along 2 different directions.", "By Löwdin's projections, Sb's p orbital along the axis of Vzz holds 0.99 electrons, and the two across it 1.43 each on average. These counts move charge from anions to cations, so they compare only between sites with like neighbours, and to about 0.03 electron. In our tests such counts followed large changes of a gradient, but not always those of about 10%.", "At Rb, Na and Pd, a coarser mesh of k-points may change the gradient by up to a quarter, or by 0.04 × 10²¹ V/m² where it is small."]}, "run_times": {"this_property": ["Our DFT code, r²SCAN+rVV10 single point with electric field gradients, 2 runs (10 atoms): 25 s (648 k-points) and 41 s (1,350 k-points) on 16 vCPUs (Intel Xeon).", "Our DFT code, r²SCAN+rVV10 single point (10 atoms, 288 k-points): 18 s on 16 vCPUs (Intel Xeon).", "Together these used 22 vCPU-minutes."]}}